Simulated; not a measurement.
{"formula": "Yb2RuB6", "space_group": "Pbam", "property": "electric field gradients and quadrupole couplings", "method": {"name": "r²SCAN", "program": "dft", "known_error": "In our tests on 74 crystals, none a known magnet or with a U, 83 quadrupole couplings lay typically 10% from the measured ones, but small ones can be far off, and in four salts with nearly degenerate d orbitals Fe's Mössbauer splittings were mostly 1.6 to 3 times too large."}, "notes": ["The gradients are for atoms at rest. Vzz is the tensor's principal value of largest size. A coupling is the size of eQVzz/h, for the isotope's tabulated quadrupole moment Q (Stone, IAEA, INDC(NDS)-0833, 2021). A site's number counts its element's sites in the structure's order.", "Spin–orbit coupling is left out, which can move the gradients at and beside Yb. In our tests it moved some heavy elements' by next to nothing, and Bi's in Bi₂Se₃ by over half.", "The gradients are those of the magnetic state, whose order, uneven filling of the orbitals or slight distortion can give a site a gradient or an asymmetry that the structure's symmetry forbids. Where it makes a site's atoms differ, the largest is given. An NQR line leaves out the hyperfine field of that order, which would split it.", "The remaining notes are on the crystal's structure and ground state.", "r²SCAN binds trivalent Yb too weakly, by about 0.6 eV for each Yb atom beyond its usual error, and divalent YbCl₂ by 0.4, in our tests against measurement. It also puts Yb's filled 4f levels too high, which narrows the gap of a compound of divalent Yb or closes it.", "r²SCAN can give a metal moments that are too large, or that the real one lacks, and can choose the wrong order."], "caution": "Some of these results are doubtful; see the notes after them.", "structure": {"cell": {"a": 9.061, "b": 11.434, "c": 3.593}, "sites": [["Yb", "4g", 0.0577, 0.1303, 0], ["Yb", "4g", 0.1774, 0.4148, 0], ["Ru", "4g", 0.1381, 0.6797, 0], ["B", "4h", 0.0185, 0.2881, 0.5], ["B", "4h", 0.0536, 0.567, 0.5], ["B", "4h", 0.0998, 0.9722, 0.5], ["B", "4h", 0.1301, 0.815, 0.5], ["B", "4h", 0.2089, 0.2352, 0.5], ["B", "4h", 0.2509, 0.0812, 0.5]], "relaxed_in": "r²SCAN", "starting_structure": "a calculated one from the Materials Project"}, "values": {"sites": {"Yb1": {"Vzz_1e21_V_per_m2": null}, "Yb2": {"Vzz_1e21_V_per_m2": null}, "Ru": {"Vzz_1e21_V_per_m2": -3.48, "asymmetry": 0.23, "isotope": "101Ru", "quadrupole_coupling_size_MHz": 38.7, "highest_NQR_line_MHz": 11.5}, "B1": {"Vzz_1e21_V_per_m2": 0.48, "asymmetry": 0.49, "Vzz_axis": "along c", "isotope": "11B", "quadrupole_coupling_size_MHz": 0.475, "highest_NQR_line_MHz": 0.247}, "B2": {"Vzz_1e21_V_per_m2": 0.83, "asymmetry": 0.47, "Vzz_axis": "along c", "isotope": "11B", "quadrupole_coupling_size_MHz": 0.813, "highest_NQR_line_MHz": 0.421}, "B3": {"Vzz_1e21_V_per_m2": -0.46, "asymmetry": 0.41, "Vzz_axis": "at 22° to its shortest bond (to B)", "isotope": "11B", "quadrupole_coupling_size_MHz": 0.455, "highest_NQR_line_MHz": 0.234}, "B4": {"Vzz_1e21_V_per_m2": 0.91, "asymmetry": 0.67, "Vzz_axis": "along c", "isotope": "11B", "quadrupole_coupling_size_MHz": 0.892, "highest_NQR_line_MHz": 0.478}, "B5": {"Vzz_1e21_V_per_m2": 0.81, "asymmetry": 0.75, "Vzz_axis": "along c", "isotope": "11B", "quadrupole_coupling_size_MHz": 0.8, "highest_NQR_line_MHz": 0.436}, "B6": {"Vzz_1e21_V_per_m2": 0.56, "asymmetry": 0.46, "Vzz_axis": "along c", "isotope": "11B", "quadrupole_coupling_size_MHz": 0.545, "highest_NQR_line_MHz": 0.282}}}, "ground_state": {"method": "r²SCAN", "program": "dft", "energy_above_hull_meV_per_atom": 0, "magnetic_order": "antiferromagnetic", "kind_of_order_is_decided_in_this_method": false}, "notes_on_the_results": {"notes": ["In 10²¹ V/m², Vzz comes out as −1.47 (asymmetry 0.63) at Yb1 and −6.37 (asymmetry 0.28) at Yb2. That isn't given as a value, since the f shell may be partly filled, and this calculation can't be relied on for which of its orbitals are filled.", "By Löwdin's projections, B2's p orbital along the axis of Vzz holds 0.81 electrons, and the two across it 0.85 each on average; B4's p orbital along the axis of Vzz holds 0.81 electrons, and the two across it 0.85 each on average; B5's p orbital along the axis of Vzz holds 0.82 electrons, and the two across it 0.85 each on average. These counts move charge from anions to cations, so they compare only between sites with like neighbours, and to about 0.03 electron. In our tests an imbalance of under 0.2 electron followed the gradient poorly.", "At Ru, a coarser mesh of k-points may change the gradient by up to a quarter, or by 0.04 × 10²¹ V/m² where it is small.", "The remaining notes are on the crystal's structure and ground state.", "The magnetic order is undecided, since the lowest states are too close to rank with confidence."]}, "run_times": {"this_property": ["r²SCAN single point with electric field gradients (72 atoms, 144 k-points, spin-polarised): 3.3 min on 32 vCPUs (AMD EPYC).", "r²SCAN single point with electric field gradients (72 atoms, 72 k-points, spin-polarised): 4.2 min on 16 vCPUs (AMD EPYC).", "r²SCAN single point (72 atoms, 120 k-points, spin-polarised): 10 min on 16 vCPUs (AMD EPYC).", "Together these used 5.5 vCPU-hours."]}}